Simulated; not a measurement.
{"formula": "SrPtZnGa", "space_group": "R3m", "property": "relaxed structure and formation energy", "method": {"name": "r²SCAN", "program": "our DFT code", "known_error": "On alloys and other crystals with few anions or none in our tests, it missed measured formation enthalpies by 0.05 eV per atom and volumes by 1.5% on average. Its competing phases and elements may have used any of our builds. Put on one zero, their energies agreed within 0.13 meV per atom in nine of ten, but about one magnetic run in fifty ended in another state."}, "notes": ["A learned potential took the relaxation's first steps, and DFT finished it. No distortion of lower symmetry was looked for, except any that an order of spins or orbitals brings, so the crystal may be unstable against one.", "The values with spin–orbit coupling rest on a further run, with no atom moved. All the others leave it out. In our tests on six compounds, our DFT code and VASP differed by 0.01 eV per atom on average in the coupling's effect on the formation energy.", "The hull is built from a list of measured and predicted phases of these elements, in the same method. Most of those were relaxed by a learned potential and then loosely by DFT, which in a few left the potential's cell as it was.", "In our tests the cohesive energies of 22 transition metals missed by 0.4 eV per atom on average, and a compound carries its elements' errors in proportion.", "The states at the Fermi level are averaged over about 0.1 eV.", "The formation energy is relative to fcc Sr (ferromagnetic in r²SCAN, unlike the real metal; the moments lower that metal by about 8 meV per Sr atom), fcc Pt, hcp Zn and α-Ga.", "Our list of phases has no other structure of this formula, so none was compared."], "structure": {"cell": {"a": 4.377, "c": 16.4}, "sites": [["Sr", "3a", 0, 0, 0], ["Pt", "3a", 0, 0, 0.1905], ["Zn", "3a", 0, 0, 0.8079], ["Ga", "3a", 0, 0, 0.527]], "relaxed_in": "r²SCAN", "before_relaxation": {"source": "a calculated one from the Alexandria database", "space_group": "R3m", "cell": {"a": 4.402, "c": 16.589}, "sites": [["Sr", "3a", 0, 0, 0], ["Pt", "3a", 0, 0, 0.1906], ["Zn", "3a", 0, 0, 0.8032], ["Ga", "3a", 0, 0, 0.5323]]}}, "values": {"formation_energy_eV_per_atom": -0.699, "energy_above_hull_meV_per_atom": 37, "cohesive_energy_eV_per_atom": 3.65, "band_gap_eV": 0.0, "states_at_fermi_level_per_eV_per_atom": 0.39, "unenhanced_sommerfeld_coefficient_mJ_per_K2_per_mol_of_atoms": 0.92, "density_g_per_cm3": 7.65, "volume_Å3_per_atom": 22.68, "magnetic_order": "none", "formation_energy_with_spin_orbit_eV_per_atom": -0.687, "band_gap_with_spin_orbit_eV": 0.0, "states_at_fermi_level_with_spin_orbit_per_eV_per_atom": 0.4, "dimensions_of_bonding": 3, "is_polar": true, "nearest_neighbours_Å": {"Pt–Ga": 2.53, "Pt–Zn": 2.65, "Sr–Pt": 3.12}, "neighbours": {"Sr": "4 Pt (1 at 3.12 and 3 at 3.45 Å), 4 Zn (1 at 3.15 and 3 at 3.43 Å) and 3 Ga at 3.41 Å", "Pt": "3 Ga at 2.53 Å, 3 Zn at 2.65 Å and 4 Sr (1 at 3.12 and 3 at 3.45 Å)", "Zn": "3 Pt at 2.65 Å, 3 Ga at 2.67 Å and 4 Sr (1 at 3.15 and 3 at 3.43 Å)", "Ga": "3 Pt at 2.53 Å, 3 Zn at 2.67 Å and 3 Sr at 3.41 Å"}, "lowest_mixture_of_other_formulas": [{"formula": "SrPtGa", "space_group": "P2_13", "share_of_atoms": 0.571, "formation_energy_eV_per_atom": -0.92, "structure_is_from": "Alexandria"}, {"formula": "Sr4Zn51", "space_group": "R-3", "share_of_atoms": 0.205, "formation_energy_eV_per_atom": -0.219, "structure_is_from": "the Materials Project"}, {"formula": "SrPtGa2", "space_group": "Cmcm", "share_of_atoms": 0.119, "formation_energy_eV_per_atom": -0.835, "structure_is_by_analogy": true}, {"formula": "SrPt2Zn4", "space_group": "P4_2/mnm", "share_of_atoms": 0.104, "formation_energy_eV_per_atom": -0.633, "structure_is_by_analogy": true}], "energy_above_that_mixture_meV_per_atom": 37}, "notes_on_the_results": {"notes": ["No lower state came from starting with parallel spins."]}, "run_times": {"relaxation_and_ground_state": ["The learned potential PET-MAD, first guess at the structure, which DFT may not use (4 atoms): 13 s on 4 vCPUs (AMD EPYC).", "Our DFT code, r²SCAN single point, 4 runs (4 atoms): from 6 s (320 k-points, light settings) to 10 s (320 k-points, spin-polarised, light settings) on 4 vCPUs (AMD EPYC), summing to 36 s.", "Our DFT code, r²SCAN relaxation (4 atoms, 500 k-points, 6 steps): 17 s on 4 vCPUs (AMD EPYC).", "Our DFT code, r²SCAN relaxation (4 atoms, 2,560 k-points, 6 steps): 18 s on 16 vCPUs (AMD EPYC).", "Our DFT code, r²SCAN single point with band energies (4 atoms, 675 k-points, bands at 264 k-points): 22 s on 4 vCPUs (AMD EPYC).", "Our DFT code, r²SCAN single point with density of states (4 atoms, 1,568 k-points): 23 s on 4 vCPUs (AMD EPYC).", "Our DFT code, r²SCAN+SOC single point with density of states (4 atoms, 1,568 k-points): 21 s on 16 vCPUs (AMD EPYC).", "Together these used 18 vCPU-minutes."]}}